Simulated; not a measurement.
{"formula": "BaSr3Co4O12", "space_group": "P1", "property": "band gap and magnetic moments under pressure", "method": {"name": "r²SCAN+U (U = 2.3 eV on Co), from cells of slightly less and more volume with the shape and atoms relaxed, at 0 K", "program": "dft", "known_error": "In our tests of r²SCAN on nine mostly stiff crystals without moments, the gap's dE/d ln V was on average 1.0 eV from the measured one and its dE/dP 7 meV per GPa, though a soft crystal's error per GPa can be many times that, and those tests say nothing of a magnet's slopes."}, "notes": ["The remaining notes are on the crystal's structure and ground state.", "In our tests on oxides, the gap in r²SCAN with a U missed measured ones by 0.5 eV on average, and was about as often too wide as too narrow.", "r²SCAN+U can choose the wrong magnetic order, or give one to a crystal that really has none.", "With a U, an order of the d orbitals can distort a crystal far more than it really does."], "caution": "The crystal's structure or ground state is in some doubt; see the notes after the results.", "structure": {"cell": {"a": 4.857, "b": 5.493, "c": 9.395, "alpha": 90.08, "beta": 90.67, "gamma": 90.04}, "sites": [["Ba", "1a", 0, 0, 0], ["Sr", "1a", 0.012, 0.5001, 0.5017], ["Sr", "1a", 0.5037, 0.4987, 0.1692], ["Sr", "1a", 0.5166, 0.9993, 0.6674], ["Co", "1a", 0.1764, 0.4996, 0.8305], ["Co", "1a", 0.3529, 0.9996, 0.3406], ["Co", "1a", 0.6764, 0.4997, 0.8301], ["Co", "1a", 0.8534, 0.9999, 0.3404], ["O", "1a", 0.0954, 0.2273, 0.2662], ["O", "1a", 0.1058, 0.7722, 0.2661], ["O", "1a", 0.1191, 0, 0.4922], ["O", "1a", 0.4083, 0.4997, 0.6797], ["O", "1a", 0.4327, 0.7234, 0.908], ["O", "1a", 0.4354, 0.2757, 0.9077], ["O", "1a", 0.5892, 0.0004, 0.1886], ["O", "1a", 0.6084, 0.2252, 0.4153], ["O", "1a", 0.6175, 0.7742, 0.4149], ["O", "1a", 0.9144, 0.7223, 0.752], ["O", "1a", 0.9173, 0.2769, 0.7519], ["O", "1a", 0.9367, 0.5, 0.9827]], "relaxed_in": "r²SCAN+U (U = 2.3 eV on Co)", "starting_structure": "a calculated one from the Alexandria database"}, "values": {"gap_slope_with_pressure_meV_per_GPa": -14.1, "gap_slope_with_log_volume_eV": 1.22, "least_direct_gap_slope_with_log_volume_eV": 1.19, "log_moment_slope_with_log_volume": 0.62, "hydrostatic_bulk_modulus_GPa": 86.8}, "ground_state": {"method": "r²SCAN+U", "program": "dft", "energy_above_hull_meV_per_atom": 8, "band_gap_eV": 1.67, "magnetic_order": "antiferromagnetic", "kind_of_order_is_decided_in_this_method": false}, "notes_on_the_results": {"notes": ["With 2% less and more volume (steps of 0.02 in ln V), and the shape and atoms relaxed, in the same magnetic order, the pressure changes by +1.82 and −1.65 GPa, which is a bulk modulus of 86.8 GPa. Each 1% of volume changes a by 0.27%, b by 0.39% and c by 0.33%, and the angles too.", "The r²SCAN+U gap changes by −27 meV when squeezed and by +22 meV when stretched, so dE/d ln V is 1.22 eV and dE/dP is −14.1 meV per GPa.", "The least direct gap changes by −26 meV when squeezed and by +21 meV when stretched, so its dE/d ln V is 1.19 eV and its dE/dP is −13.7 meV per GPa.", "The integral of the spin density's size, which is 0.26 μB per atom, changes by −1.22% when squeezed and by +1.26% when stretched, so d ln m/d ln V is 0.62.", "The remaining notes are on the crystal's structure and ground state.", "The crystal's structure is within 0.1 Å of space group Pm.", "The crystal's relaxation began in space group Pm with 20 atoms in the primitive cell, and didn't keep that symmetry.", "The magnetic order is undecided, since the lowest states are too close to rank with confidence."]}, "run_times": {"this_property": ["r²SCAN+U relaxation in a fixed cell, 11 runs (40 atoms, 96 k-points, spin-polarised): from 6.0 min (3 steps) to 30 min (7 steps) on 16 vCPUs (Intel Xeon), summing to 2.3 h.", "r²SCAN+U single point with band energies, 3 runs (40 atoms, 96 k-points, bands at 49 k-points, spin-polarised): 4.2 to 6.0 min each on 16 vCPUs (Intel Xeon), summing to 15 min.", "Together these used 40 vCPU-hours."]}}